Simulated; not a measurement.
{"subject": "Diffusion of Ta along the Σ27 (115)[1-10] symmetric tilt boundary of Cu (fcc)", "series": ["Solutes and the host's own atoms diffusing along the Σ27 (115)[1-10] symmetric tilt boundary of Cu (fcc), in which the moving element changes", "Diffusion of Ta along grain boundaries of Cu (fcc), in which the boundary changes", "Diffusion of Ta along the Σ27 (115)[1-10] symmetric tilt boundary of metals, in which the host changes"], "method": "Plane-wave PAW r²SCAN, at a cutoff of 450 eV, with no spin–orbit coupling, zero-point energy, tunnelling or entropy. The periodic cell has 216 sites and one defect, 7.6 Å from its images. Its size is fixed, as are the atoms at its second boundary, 12.5 Å away. The perfect crystal's cell has 108 sites, and meshes that are about as dense. A learned potential proposed the defect's forms and the hops between them, some of several atoms at once, within about 4.5 Å of the boundary. An optimiser of ours then relaxed on r²SCAN's forces the forms that might be lowest, and the forms and saddles of the lowest routes, aiming at 0.03 eV/Å, on 3 k-points and with a Gaussian smearing of 0.25 eV. It passed by those of the host's hops that the potential, corrected by the case's DFT results, put about 0.3 eV or more under their route's top. Hops in which atoms pass from site to site in a ring round the cell were left out. Each relaxed hop was traced from end to end, in steps that move no atom by more than about 1 Å, so a short one may have no points but its ends and its top. No frequencies were calculated. Each energy is a single point on 24 k-points, with a search for lower electronic states, extrapolated from a smearing of 0.15 eV. There the program solves a few k-points and interpolates to the rest, and the search's trials take a coarser mesh. The other methods are such single points on r²SCAN's deciding structures, on 24 k-points, scaled to their own volume of Cu: PBEsol (360 eV, lengths × 0.9964) and RPBE (360 eV, lengths × 1.0269). Lengths, charges and moments are r²SCAN's. A route is a chain of hops that carries Ta on without end, at least partly along the named direction, and its migration barrier is its highest point over that defect's lowest form. A guest and its vacancy or extra atom travel together, within about half the cell's width, so routes on which they part are left out. Each activation energy counts from the lowest state in its own cell, so where the boundary binds the mover it can have a higher one than the crystal and still carry more. An activation energy adds the cost of forming that defect from the lowest state of Ta in the same cell, with the host's atoms taken from or given to the perfect crystal.", "known_errors": "In random cases without a gap, a second search, twice as hard and on another potential, changed the easiest direction's value by 0.03 eV on average (2% of the mean value), and by over 0.1 eV in 4 of 32, and the other direction's by 0.02 eV on average (1% of the mean value), and by over 0.1 eV in 3 of 32. In tests, mostly of metals' grain boundaries, a new search in a cell of about twice the area changed the easiest direction's value by 0.15 eV on average (8% of the mean value), and by over 0.1 eV in 7 of 12, and the other direction's by 0.13 eV on average (6% of the mean value), and by over 0.1 eV in 3 of 11. One ordered boundary or interface at 0 K isn't a real one, which is more disordered and has many routes.", "lab_check": "This sort missed its lab check, of activation energies in metals. Differences between guests in one metal were off by 0.41 eV, or 148% of their measured size. Differences between metals' self-diffusion were off by 0.50 eV, or 54% of their measured size. Most guests' measurements are of the triple product, which includes segregation, and were compared with the route's top over the guest in the perfect crystal. The median of three of our higher-energy boundaries stood for a polycrystal. Each was taken in its easiest direction, though a real polycrystal needs the harder ones too.", "clean_boundary": {"method": "r²SCAN", "crystal": "fcc", "sigma": 27, "disorientation_deg": 31.59, "energy_J_m2": 0.767, "excess_volume_A": 0.1, "work_of_separation_J_m2": 3.08, "roomiest_hole_radius_A": 1.9, "roomiest_hole_radius_in_the_bulk_A": 1.79, "repeat_in_coincidence_cells": 2, "found_by": "A search of 4,129 trials on interatomic potentials, ranked by the learned PET-MAD, varied the grains' slide, the boundary's number of atoms and its repeat, at the crystal's composition. r²SCAN relaxed the lowest candidates, and this is the lowest of those that ended soundly, or the simplest that ties with it. Another form lies within 3% of its energy."}, "doubts": ["Some of these results are doubtful; see the notes after them."], "in_the_perfect_crystal": [{"defect": "Ta on a site", "searched": {"PET-MAD": {"starts": 5, "forms": 1}, "r²SCAN": {"forms": 1}}, "forms": [{"form": "A", "Ta": {"neighbours_A": {"Cu": [2.59, 2.59, 2.59, 2.59, 2.59, 2.59, 2.59, 2.59, 2.59, 2.59, 2.59, 2.59]}, "next_atom_beyond_those_A": 3.57, "Voronoi_volume_A3": 12.3, "from_the_nearest_Cu_site_A": 0.0, "Bader_charge_e": 1.18, "moment_muB": 0.0}, "over_the_lowest_form_eV": {"r²SCAN": 0.0}}], "lowest_form_over_the_lowest_state_of_Ta_here_eV": {"r²SCAN": 0.0, "PBEsol": 0.0, "RPBE": 0.0}}, {"defect": "Ta in place of Cu, with one Cu vacancy", "searched": {"PET-MAD": {"starts": 20, "forms": 6, "paths": 8}, "r²SCAN": {"forms": 6, "paths": 2}}, "forms": [{"form": "A", "Ta": {"neighbours_A": {"Cu": [2.59, 2.59, 2.59, 2.59, 2.59, 2.59, 2.59, 2.59, 2.6, 2.6, 2.6, 2.6]}, "next_atom_beyond_those_A": 3.57, "Voronoi_volume_A3": 12.3, "from_the_nearest_Cu_site_A": 0.01, "Bader_charge_e": 1.18, "moment_muB": 0.0}, "emptiest_Cu_site_before_it_was_emptied": {"neighbours_A": {"Cu": [2.53, 2.53, 2.53, 2.53, 2.53, 2.53, 2.53, 2.53, 2.53, 2.53, 2.53, 2.53]}, "next_atom_beyond_those_A": 3.58, "Voronoi_volume_A3": 11.4}, "nearest_atom_to_that_site_now_A": 2.48, "Ta_to_that_A": 6.68, "over_the_lowest_form_eV": {"r²SCAN": 0.0}}, {"form": "B", "Ta": {"neighbours_A": {"Cu": [2.55, 2.55, 2.55, 2.55, 2.58, 2.58, 2.64, 2.64, 2.64, 2.64, 2.67]}, "next_atom_beyond_those_A": 3.39, "Voronoi_volume_A3": 13.5, "from_the_nearest_Cu_site_A": 0.16, "Bader_charge_e": 1.19, "moment_muB": 0.0}, "emptiest_Cu_site_before_it_was_emptied": {"neighbours_A": {"Cu": [2.53, 2.53, 2.53, 2.53, 2.53, 2.53, 2.53, 2.53, 2.53, 2.53, 2.53, 2.53]}, "next_atom_beyond_those_A": 3.58, "Voronoi_volume_A3": 11.4}, "nearest_atom_to_that_site_now_A": 2.36, "Ta_to_that_A": 2.36, "over_the_lowest_form_eV": {"r²SCAN": 0.01}}, {"form": "C", "Ta": {"neighbours_A": {"Cu": [2.58, 2.58, 2.58, 2.58, 2.59, 2.59, 2.6, 2.6, 2.6, 2.6, 2.61, 2.62]}, "next_atom_beyond_those_A": 3.55, "Voronoi_volume_A3": 12.3, "from_the_nearest_Cu_site_A": 0.03, "Bader_charge_e": 1.18, "moment_muB": 0.0}, "emptiest_Cu_site_before_it_was_emptied": {"neighbours_A": {"Cu": [2.53, 2.53, 2.53, 2.53, 2.53, 2.53, 2.53, 2.53, 2.53, 2.53, 2.53, 2.53]}, "next_atom_beyond_those_A": 3.58, "Voronoi_volume_A3": 11.4}, "nearest_atom_to_that_site_now_A": 2.41, "Ta_to_that_A": 5.03, "over_the_lowest_form_eV": {"r²SCAN": 0.02}}, {"form": "D", "Ta": {"neighbours_A": {"Cu": [2.58, 2.58, 2.58, 2.59, 2.59, 2.59, 2.59, 2.59, 2.59, 2.59, 2.59, 2.59]}, "next_atom_beyond_those_A": 3.57, "Voronoi_volume_A3": 12.2, "from_the_nearest_Cu_site_A": 0.0, "Bader_charge_e": 1.17, "moment_muB": 0.0}, "emptiest_Cu_site_before_it_was_emptied": {"neighbours_A": {"Cu": [2.53, 2.53, 2.53, 2.53, 2.53, 2.53, 2.53, 2.53, 2.53, 2.53, 2.53, 2.53]}, "next_atom_beyond_those_A": 3.58, "Voronoi_volume_A3": 11.4}, "nearest_atom_to_that_site_now_A": 2.48, "Ta_to_that_A": 3.58, "over_the_lowest_form_eV": {"r²SCAN": 0.06}}], "lowest_form_over_the_lowest_state_of_Ta_here_eV": {"r²SCAN": 1.12, "PBEsol": 1.22, "RPBE": 0.97}, "main_hops": [{"hop": 1, "between_forms": ["B", "B"], "atoms_that_move_A": [["Ta", 2.2]], "Ta_at_the_top": {"neighbours_A": {"Cu": [2.45, 2.45, 2.45, 2.45, 2.75, 2.75, 2.75, 2.75]}, "next_atom_beyond_those_A": 3.27, "Voronoi_volume_A3": 15.1, "Bader_charge_e": 1.21, "moment_muB": 0.0}, "top_over_its_two_ends_eV": {"r²SCAN": [0.76, 0.76]}, "top_over_the_lowest_form_eV": {"r²SCAN": 0.77}}], "lowest_route_in_any_direction": {"hops_in_a_repeat": 5, "repeat_A": 2.53, "highest_hop": 1, "migration_barrier_eV": {"r²SCAN": 0.77, "PBEsol": 0.75, "RPBE": 0.79}}}, {"defect": "Ta as an interstitial, or on a site beside an interstitial Cu atom", "not_calculated": "The learned potential put this defect's forms, and any routes that it found, over 1 eV above another's."}], "at_the_boundary": [{"defect": "Ta on a site", "searched": {"PET-MAD": {"starts": 29, "forms": 13}, "r²SCAN": {"forms": 1}}, "forms": [{"form": "A", "Ta": {"height_A": 2.96, "neighbours_A": {"Cu": [2.56, 2.57, 2.66, 2.67, 2.67, 2.7, 2.7, 2.71, 2.71, 2.71, 2.71, 2.74, 2.82]}, "next_atom_beyond_those_A": 3.63, "Voronoi_volume_A3": 13.3, "from_the_nearest_Cu_site_A": 0.05, "Bader_charge_e": 1.2, "moment_muB": -0.0}, "over_the_lowest_form_eV": {"r²SCAN": 0.0}}], "lowest_form_over_the_lowest_state_of_Ta_here_eV": {"r²SCAN": 0.0, "PBEsol": 0.0, "RPBE": 0.0}}, {"defect": "Ta in place of Cu, with one Cu vacancy", "searched": {"PET-MAD": {"starts": 292, "forms": 266, "paths": 397}, "r²SCAN": {"forms": 25, "paths": 18, "further_tops_looked_at": 17}}, "forms": [{"form": "A", "Ta": {"height_A": 2.94, "neighbours_A": {"Cu": [2.56, 2.57, 2.66, 2.67, 2.69, 2.69, 2.71, 2.72, 2.72, 2.73, 2.73, 2.75, 2.79]}, "next_atom_beyond_those_A": 3.6, "Voronoi_volume_A3": 13.4, "from_the_nearest_Cu_site_A": 0.08, "Bader_charge_e": 1.2, "moment_muB": 0.0}, "emptiest_Cu_site_before_it_was_emptied": {"height_A": 0.72, "neighbours_A": {"Cu": [2.41, 2.41, 2.43, 2.43, 2.53, 2.53, 2.53, 2.53, 2.56, 2.56, 2.57, 2.86]}, "next_atom_beyond_those_A": 3.36, "Voronoi_volume_A3": 11.3}, "nearest_atom_to_that_site_now_A": 2.29, "Ta_to_that_A": 4.56, "over_the_lowest_form_eV": {"r²SCAN": 0.0}}, {"form": "B", "Ta": {"height_A": 2.96, "neighbours_A": {"Cu": [2.56, 2.57, 2.65, 2.68, 2.69, 2.69, 2.7, 2.7, 2.71, 2.72, 2.72, 2.76, 2.8]}, "next_atom_beyond_those_A": 3.65, "Voronoi_volume_A3": 13.3, "from_the_nearest_Cu_site_A": 0.06, "Bader_charge_e": 1.2, "moment_muB": 0.0}, "emptiest_Cu_site_before_it_was_emptied": {"height_A": 3.09, "neighbours_A": {"Cu": [2.41, 2.48, 2.48, 2.48, 2.49, 2.49, 2.49, 2.52, 2.52, 2.53, 2.53]}, "next_atom_beyond_those_A": 3.35, "Voronoi_volume_A3": 11.5}, "nearest_atom_to_that_site_now_A": 2.28, "Ta_to_that_A": 4.44, "over_the_lowest_form_eV": {"r²SCAN": 0.05}}, {"form": "C", "Ta": {"height_A": 2.96, "neighbours_A": {"Cu": [2.64, 2.66, 2.67, 2.67, 2.68, 2.7, 2.71, 2.73, 2.74, 2.76, 2.77, 2.81]}, "next_atom_beyond_those_A": 3.48, "Voronoi_volume_A3": 15.3, "from_the_nearest_Cu_site_A": 0.17, "Bader_charge_e": 1.23, "moment_muB": 0.0}, "emptiest_Cu_site_before_it_was_emptied": {"height_A": 3.0, "neighbours_A": {"Cu": [2.53, 2.53, 2.59, 2.59, 2.62, 2.64, 2.64, 2.65, 2.65, 2.65, 2.65, 2.73, 2.86]}, "next_atom_beyond_those_A": 3.64, "Voronoi_volume_A3": 12.6}, "nearest_atom_to_that_site_now_A": 2.36, "Ta_to_that_A": 2.36, "over_the_lowest_form_eV": {"r²SCAN": 0.34}}, {"form": "D", "Ta": {"height_A": 0.28, "neighbours_A": {"Cu": [2.52, 2.53, 2.55, 2.57, 2.59, 2.59, 2.63, 2.63, 2.67, 2.69, 2.86, 2.94]}, "next_atom_beyond_those_A": 3.47, "Voronoi_volume_A3": 13.5, "from_the_nearest_Cu_site_A": 0.18, "Bader_charge_e": 1.19, "moment_muB": 0.0}, "emptiest_Cu_site_before_it_was_emptied": {"height_A": 0.72, "neighbours_A": {"Cu": [2.41, 2.41, 2.43, 2.43, 2.53, 2.53, 2.53, 2.53, 2.56, 2.56, 2.57, 2.86]}, "next_atom_beyond_those_A": 3.36, "Voronoi_volume_A3": 11.3}, "nearest_atom_to_that_site_now_A": 2.27, "Ta_to_that_A": 2.37, "over_the_lowest_form_eV": {"r²SCAN": 0.59}}, {"form": "E", "Ta": {"height_A": 0.61, "neighbours_A": {"Cu": [2.49, 2.49, 2.52, 2.52, 2.54, 2.56, 2.59, 2.71, 2.72, 2.74, 2.74, 3.06]}, "next_atom_beyond_those_A": 3.54, "Voronoi_volume_A3": 13.4, "from_the_nearest_Cu_site_A": 0.24, "Bader_charge_e": 1.18, "moment_muB": 0.0}, "emptiest_Cu_site_before_it_was_emptied": {"height_A": 0.28, "neighbours_A": {"Cu": [2.45, 2.45, 2.49, 2.49, 2.52, 2.52, 2.53, 2.53, 2.53, 2.53, 2.64, 2.86]}, "next_atom_beyond_those_A": 3.22, "Voronoi_volume_A3": 11.5}, "nearest_atom_to_that_site_now_A": 2.3, "Ta_to_that_A": 2.3, "over_the_lowest_form_eV": {"r²SCAN": 0.89}}, {"form": "F", "Ta": {"height_A": 0.68, "neighbours_A": {"Cu": [2.49, 2.5, 2.51, 2.52, 2.55, 2.57, 2.61, 2.62, 2.65, 2.65, 2.67, 2.83]}, "next_atom_beyond_those_A": 3.28, "Voronoi_volume_A3": 12.3, "from_the_nearest_Cu_site_A": 0.04, "Bader_charge_e": 1.16, "moment_muB": 0.0}, "emptiest_Cu_site_before_it_was_emptied": {"height_A": 2.03, "neighbours_A": {"Cu": [2.45, 2.45, 2.49, 2.52, 2.52, 2.53, 2.53, 2.59, 2.59, 2.59, 2.59, 2.86]}, "next_atom_beyond_those_A": 3.38, "Voronoi_volume_A3": 11.7}, "nearest_atom_to_that_site_now_A": 2.32, "Ta_to_that_A": 3.79, "over_the_lowest_form_eV": {"r²SCAN": 0.97}}], "lowest_form_over_the_lowest_state_of_Ta_here_eV": {"r²SCAN": 0.85, "PBEsol": 0.94, "RPBE": 0.74}, "main_hops": [{"hop": 1, "between_forms": ["C", "C"], "atoms_that_move_A": [["Ta", 2.2]], "Ta_at_the_top": {"height_A": 2.8, "neighbours_A": {"Cu": [2.53, 2.55, 2.63, 2.65, 2.82, 2.84, 2.93, 2.93, 2.94, 2.96, 2.97, 3.0]}, "next_atom_beyond_those_A": 3.19, "Voronoi_volume_A3": 16.3, "Bader_charge_e": 1.26, "moment_muB": 0.0}, "top_over_its_two_ends_eV": {"r²SCAN": [0.51, 0.51]}, "top_over_the_lowest_form_eV": {"r²SCAN": 0.85}}, {"hop": 2, "between_forms": ["E", "D"], "atoms_that_move_A": [["Ta", 2.13]], "Ta_at_the_top": {"height_A": 0.18, "neighbours_A": {"Cu": [2.46, 2.48, 2.5, 2.52, 2.52, 2.67, 2.7, 2.76, 2.84, 3.01]}, "next_atom_beyond_those_A": 3.27, "Voronoi_volume_A3": 14.6, "Bader_charge_e": 1.19, "moment_muB": 0.0}, "top_over_its_two_ends_eV": {"r²SCAN": [0.24, 0.54]}, "top_over_the_lowest_form_eV": {"r²SCAN": 1.13}}, {"hop": 3, "between_forms": ["one that isn't listed", "one that isn't listed"], "atoms_that_move_A": [["Cu", 2.33]], "Cu_at_the_top": {"height_A": 0.22, "neighbours_A": {"Cu": [2.31, 2.36, 2.39, 2.42, 2.45, 2.57, 2.7, 2.76]}, "next_atom_beyond_those_A": 2.94, "Voronoi_volume_A3": 13.8, "Bader_charge_e": 0.06, "moment_muB": -0.0}, "top_over_the_lowest_form_eV": {"r²SCAN": 1.24}}, {"hop": 4, "between_forms": ["one that isn't listed", "one that isn't listed"], "atoms_that_move_A": [["Cu", 2.34]], "Cu_at_the_top": {"height_A": 0.83, "neighbours_A": {"Cu": [2.32, 2.33, 2.45, 2.49, 2.49, 2.88], "Ta": [2.73]}, "next_atom_beyond_those_A": 2.91, "Voronoi_volume_A3": 14.7, "Bader_charge_e": -0.03, "moment_muB": 0.0}, "top_over_the_lowest_form_eV": {"r²SCAN": 1.28}}, {"hop": 5, "between_forms": ["E", "F"], "atoms_that_move_A": [["Cu", 2.2]], "Cu_at_the_top": {"height_A": 1.16, "neighbours_A": {"Cu": [2.32, 2.32, 2.49, 2.53, 2.6, 2.68], "Ta": [2.79]}, "next_atom_beyond_those_A": 2.93, "Voronoi_volume_A3": 14.7, "Bader_charge_e": 0.02, "moment_muB": 0.0}, "top_over_its_two_ends_eV": {"r²SCAN": [0.45, 0.37]}, "top_over_the_lowest_form_eV": {"r²SCAN": 1.34}}], "lowest_route_along_[1-10]": {"hops_in_a_repeat": 6, "repeat_A": {"[1-10]": 2.53, "[55-2]": 0.0}, "highest_hop": 1, "migration_barrier_eV": {"r²SCAN": 0.85, "PBEsol": 0.88, "RPBE": 0.84}}, "lowest_route_along_[55-2]": {"hops_in_a_repeat": 42, "repeat_A": {"[1-10]": 0.0, "[55-2]": 13.14}, "highest_hop": 5, "migration_barrier_eV": {"r²SCAN": 1.34, "PBEsol": 1.35, "RPBE": 1.08}}}, {"defect": "Ta as an interstitial, or on a site beside an interstitial Cu atom", "searched": {"PET-MAD": {"starts": 194, "forms": 86, "paths": 596}, "r²SCAN": {"forms": 15, "paths": 12, "further_tops_looked_at": 4}}, "forms": [{"form": "A", "Ta": {"height_A": 1.07, "neighbours_A": {"Cu": [2.56, 2.58, 2.59, 2.65, 2.65, 2.66, 2.67, 2.7, 2.72, 2.73, 2.79, 2.79, 2.89]}, "next_atom_beyond_those_A": 3.49, "Voronoi_volume_A3": 13.3, "from_the_nearest_Cu_site_A": 0.12, "Bader_charge_e": 1.22, "moment_muB": 0.0}, "Cu_atom_farthest_off_a_site": {"height_A": 0.15, "neighbours_A": {"Cu": [2.23, 2.25, 2.26, 2.33, 2.34, 2.36, 2.37, 2.6, 2.65]}, "next_atom_beyond_those_A": 3.06, "Voronoi_volume_A3": 10.5, "from_the_nearest_Cu_site_A": 1.4}, "Ta_to_that_A": 6.24, "host_atoms_well_off_their_sites": 4, "over_the_lowest_form_eV": {"r²SCAN": 0.0}}, {"form": "B", "Ta": {"height_A": 0.98, "neighbours_A": {"Cu": [2.55, 2.56, 2.56, 2.61, 2.61, 2.61, 2.64, 2.66, 2.92, 2.94, 2.95, 2.98, 3.13]}, "next_atom_beyond_those_A": 3.45, "Voronoi_volume_A3": 14.1, "from_the_nearest_Cu_site_A": 0.12, "Bader_charge_e": 1.24, "moment_muB": 0.0}, "Cu_atom_farthest_off_a_site": {"height_A": 0.2, "neighbours_A": {"Cu": [2.22, 2.23, 2.29, 2.34, 2.35, 2.4, 2.46, 2.58, 2.73, 2.8]}, "next_atom_beyond_those_A": 3.26, "Voronoi_volume_A3": 10.7, "from_the_nearest_Cu_site_A": 1.44}, "Ta_to_that_A": 3.75, "host_atoms_well_off_their_sites": 4, "over_the_lowest_form_eV": {"r²SCAN": 0.04}}, {"form": "C", "Ta": {"height_A": 1.12, "neighbours_A": {"Cu": [2.59, 2.59, 2.59, 2.62, 2.62, 2.64, 2.64, 2.65, 2.76, 2.76, 2.81, 2.81, 3.04]}, "next_atom_beyond_those_A": 3.43, "Voronoi_volume_A3": 13.6, "from_the_nearest_Cu_site_A": 0.22, "Bader_charge_e": 1.25, "moment_muB": 0.0}, "Cu_atom_farthest_off_a_site": {"height_A": 2.09, "neighbours_A": {"Cu": [2.27, 2.27, 2.31, 2.35, 2.35, 2.41, 2.41, 2.51, 2.6]}, "next_atom_beyond_those_A": 3.25, "Voronoi_volume_A3": 10.9, "from_the_nearest_Cu_site_A": 1.45}, "Ta_to_that_A": 4.97, "host_atoms_well_off_their_sites": 5, "over_the_lowest_form_eV": {"r²SCAN": 0.37}}, {"form": "D", "Ta": {"height_A": 1.22, "neighbours_A": {"Cu": [2.48, 2.53, 2.54, 2.57, 2.61, 2.63, 2.63, 2.69, 2.71, 2.77, 2.78, 2.85]}, "next_atom_beyond_those_A": 3.26, "Voronoi_volume_A3": 13.2, "from_the_nearest_Cu_site_A": 0.43, "Bader_charge_e": 1.2, "moment_muB": 0.0}, "Cu_atom_farthest_off_a_site": {"height_A": 0.1, "neighbours_A": {"Cu": [2.21, 2.24, 2.28, 2.28, 2.49, 2.57, 2.65, 2.76, 2.8], "Ta": [2.48]}, "next_atom_beyond_those_A": 3.3, "Voronoi_volume_A3": 11.4, "from_the_nearest_Cu_site_A": 1.23}, "Ta_to_that_A": 2.48, "host_atoms_well_off_their_sites": 3, "over_the_lowest_form_eV": {"r²SCAN": 0.46}}, {"form": "E", "Ta": {"height_A": 1.0, "neighbours_A": {"Cu": [2.5, 2.51, 2.53, 2.54, 2.6, 2.76, 2.77, 2.79, 2.83, 2.86]}, "next_atom_beyond_those_A": 3.27, "Voronoi_volume_A3": 14.8, "from_the_nearest_Cu_site_A": 1.26, "Bader_charge_e": 1.27, "moment_muB": -0.0}, "Cu_atom_farthest_off_a_site": {"height_A": 0.38, "neighbours_A": {"Cu": [2.26, 2.31, 2.38, 2.41, 2.46, 2.49, 2.5, 2.55, 2.77], "Ta": [2.53]}, "next_atom_beyond_those_A": 3.14, "Voronoi_volume_A3": 11.4, "from_the_nearest_Cu_site_A": 1.35}, "Ta_to_that_A": 2.53, "host_atoms_well_off_their_sites": 3, "over_the_lowest_form_eV": {"r²SCAN": 0.56}}, {"form": "F", "Ta": {"height_A": 2.31, "neighbours_A": {"Cu": [2.49, 2.53, 2.53, 2.55, 2.56, 2.56, 2.59, 2.62, 2.62, 2.69, 2.71, 2.91]}, "next_atom_beyond_those_A": 3.16, "Voronoi_volume_A3": 12.5, "from_the_nearest_Cu_site_A": 0.52, "Bader_charge_e": 1.17, "moment_muB": 0.0}, "Cu_atom_farthest_off_a_site": {"height_A": 0.21, "neighbours_A": {"Cu": [2.21, 2.22, 2.31, 2.31, 2.32, 2.43, 2.48, 2.6, 2.61, 2.74]}, "next_atom_beyond_those_A": 3.44, "Voronoi_volume_A3": 10.6, "from_the_nearest_Cu_site_A": 1.35}, "Ta_to_that_A": 4.23, "host_atoms_well_off_their_sites": 3, "over_the_lowest_form_eV": {"r²SCAN": 0.59}}], "lowest_form_over_the_lowest_state_of_Ta_here_eV": {"r²SCAN": 1.48, "PBEsol": 1.59, "RPBE": 1.29}, "main_hops": [{"hop": 1, "between_forms": ["D", "B"], "atoms_that_move_A": [["Cu", 1.71]], "Cu_at_the_top": {"height_A": 0.35, "neighbours_A": {"Cu": [2.17, 2.24, 2.31, 2.31, 2.47, 2.64], "Ta": [2.6]}, "next_atom_beyond_those_A": 2.84, "Voronoi_volume_A3": 11.7, "Bader_charge_e": -0.12, "moment_muB": 0.0}, "top_over_its_two_ends_eV": {"r²SCAN": [0.06, 0.48]}, "top_over_the_lowest_form_eV": {"r²SCAN": 0.52}}, {"hop": 2, "between_forms": ["C", "E"], "atoms_that_move_A": [["Cu", 1.86], ["Cu", 1.44], ["Cu", 1.41], ["Ta", 1.26], ["Cu", 1.11]], "Ta_at_the_top": {"height_A": 1.01, "neighbours_A": {"Cu": [2.5, 2.5, 2.52, 2.6, 2.61, 2.72, 2.76, 2.81, 2.84, 3.01, 3.05, 3.08]}, "next_atom_beyond_those_A": 3.15, "Voronoi_volume_A3": 14.6, "Bader_charge_e": 1.26, "moment_muB": 0.0}, "top_over_its_two_ends_eV": {"r²SCAN": [0.21, 0.01]}, "top_over_the_lowest_form_eV": {"r²SCAN": 0.58}}, {"hop": 3, "between_forms": ["one that isn't listed", "one that isn't listed"], "atoms_that_move_A": [["Cu", 2.87]], "Cu_at_the_top": {"height_A": 3.36, "neighbours_A": {"Cu": [2.43, 2.43, 2.73, 2.75, 2.81, 2.85, 2.85, 2.87, 2.96, 2.98], "Ta": [2.48]}, "next_atom_beyond_those_A": 3.11, "Voronoi_volume_A3": 15.0, "Bader_charge_e": 0.01, "moment_muB": -0.0}, "top_over_the_lowest_form_eV": {"r²SCAN": 1.69}}, {"hop": 4, "between_forms": ["F", "D"], "atoms_that_move_A": [["Ta", 2.67], ["Cu", 2.25], ["Cu", 2.17], ["Cu", 1.44], ["Cu", 0.99], ["Cu", 0.86]], "Ta_at_the_top": {"height_A": 2.2, "neighbours_A": {"Cu": [2.35, 2.38, 2.39, 2.53, 2.54, 2.59, 2.75, 2.83, 2.83, 2.86, 2.87]}, "next_atom_beyond_those_A": 3.09, "Voronoi_volume_A3": 12.8, "Bader_charge_e": 1.17, "moment_muB": 0.0}, "top_over_its_two_ends_eV": {"r²SCAN": [1.19, 1.32]}, "top_over_the_lowest_form_eV": {"r²SCAN": 1.78}}], "lowest_route_along_[1-10]": {"hops_in_a_repeat": 6, "repeat_A": {"[1-10]": 2.53, "[55-2]": 0.0}, "highest_hop": 2}, "lowest_route_along_[55-2]": {"hops_in_a_repeat": 22, "repeat_A": {"[1-10]": 0.0, "[55-2]": 13.14}, "highest_hop": 4, "migration_barrier_eV": {"r²SCAN": 1.78, "PBEsol": 1.8, "RPBE": 1.49}}}], "result": {"in the perfect crystal": {"carried_in_r²SCAN_by": "Ta in place of Cu, with one Cu vacancy", "activation_energy_eV": {"r²SCAN": 1.89, "PBEsol": 1.97, "RPBE": 1.76}}, "along [1-10]": {"carried_in_r²SCAN_by": "Ta in place of Cu, with one Cu vacancy", "activation_energy_eV": {"r²SCAN": 1.7, "PBEsol": 1.82, "RPBE": 1.58}}, "along [55-2]": {"carried_in_r²SCAN_by": "Ta in place of Cu, with one Cu vacancy", "activation_energy_eV": {"r²SCAN": 2.19, "PBEsol": 2.29, "RPBE": 1.82}}, "segregation_energy_eV_negative_if_bound": {"r²SCAN": -0.57, "PBEsol": -0.57, "RPBE": -0.41}, "easiest_top_over_the_lowest_state_in_the_perfect_crystal_eV": {"r²SCAN": 1.13, "PBEsol": 1.25, "RPBE": 1.16}, "easiest_direction_less_the_perfect_crystal_eV": {"r²SCAN": -0.19, "PBEsol": -0.15, "RPBE": -0.18}, "agreement": "The methods agree on the sign. In r²SCAN, PBEsol and RPBE the activation energy is lower along the boundary. They span 0.04 eV, or 21% of the largest.", "with_the_segregation_energy_counted": {"about": "That difference plus the segregation energy is the change in the activation energy of the flux of Ta, while it's dilute and in equilibrium with the perfect crystal. A strongly bound one soon fills its sites, and then gains less.", "easiest_direction_less_the_perfect_crystal_eV": {"r²SCAN": -0.76, "PBEsol": -0.72, "RPBE": -0.6}, "agreement": "The methods agree on the sign. In r²SCAN, PBEsol and RPBE that flux has a lower activation energy along the boundary. They span 0.16 eV, or 21% of the largest."}, "log10_rates": {"about": "The common logarithm of (kT/h) exp(−E/kT), per second, with that activation energy as E. The prefactor is assumed, and entropies and correlation are left out, so it may be off by a few powers of ten.", "at_100_C": {"easiest direction": {"r²SCAN": -10.1, "PBEsol": -11.7, "RPBE": -8.4, "spread": 3.3}, "perfect crystal": {"r²SCAN": -12.6, "PBEsol": -13.7, "RPBE": -10.9, "spread": 2.8}}, "at_400_C": {"easiest direction": {"r²SCAN": 0.4, "PBEsol": -0.5, "RPBE": 1.3, "spread": 1.8}, "perfect crystal": {"r²SCAN": -1.0, "PBEsol": -1.6, "RPBE": -0.0, "spread": 1.6}}}}, "structures": {"of": "Ta in place of Cu, with one Cu vacancy, at the boundary, relaxed in r²SCAN", "cell_A": [[7.5851, 0.0, 0.0], [0.0, 13.1378, 0.0], [0.0, 0.0, 24.9664]], "boundary_at_z_A": 12.48, "symbols": "Cu Cu Cu Cu Cu Cu Cu Cu Cu Cu Cu Cu Cu Cu Cu Cu Cu Cu Cu Cu Cu Cu Cu Cu Cu Cu Cu Cu Cu Cu Cu Cu Cu Cu Cu Cu Cu Cu Cu Cu Cu Cu Cu Cu Cu Cu Cu Cu Cu Cu Cu Cu Cu Cu Cu Cu Cu Cu Cu Cu Cu Cu Cu Cu Cu Cu Cu Cu Cu Cu Cu Cu Cu Cu Cu Cu Cu Cu Cu Cu Cu Cu Cu Cu Cu Cu Cu Cu Cu Cu Cu Cu Cu Cu Cu Cu Cu Cu Cu Cu Cu Cu Cu Cu Cu Cu Cu Cu Cu Cu Cu Cu Cu Cu Cu Cu Cu Cu Cu Cu Cu Cu Cu Cu Cu Cu Cu Cu Cu Cu Cu Cu Cu Cu Cu Cu Cu Cu Cu Cu Cu Cu Cu Cu Cu Cu Cu Cu Cu Cu Cu Cu Cu Cu Cu Cu Cu Cu Cu Cu Cu Cu Cu Cu Cu Cu Cu Cu Cu Cu Cu Cu Cu Cu Cu Cu Cu Cu Cu Cu Cu Cu Cu Cu Cu Cu Cu Cu Cu Cu Cu Cu Cu Cu Cu Cu Cu Cu Cu Cu Cu Cu Cu Cu Cu Cu Cu Cu Cu Cu Cu Cu Cu Cu Ta", "lowest_form_A": [[0.0, 7.56, 0.28], [1.26, 2.94, 0.72], [0.0, 10.71, 0.96], [1.26, 5.5, 1.0], [1.26, 12.79, 1.4], [1.26, 6.22, 23.57], [1.26, 12.07, 23.96], [0.0, 4.14, 24.01], [1.26, 9.51, 24.25], [0.0, 0.99, 24.68], [2.53, 7.56, 0.28], [3.79, 2.94, 0.72], [2.53, 10.71, 0.96], [3.79, 5.5, 1.0], [3.79, 12.79, 1.4], [3.79, 6.22, 23.57], [3.79, 12.07, 23.96], [2.53, 4.14, 24.01], [3.79, 9.51, 24.25], [2.53, 0.99, 24.68], [5.06, 7.56, 0.28], [6.32, 2.94, 0.72], [5.06, 10.71, 0.96], [6.32, 5.5, 1.0], [6.32, 12.79, 1.4], [6.32, 6.22, 23.57], [6.32, 12.07, 23.96], [5.06, 4.14, 24.01], [6.32, 9.51, 24.25], [5.06, 0.99, 24.68], [1.26, 8.71, 2.04], [0.0, 1.58, 2.29], [-0.0, 4.08, 2.63], [-0.0, 6.67, 3.02], [1.26, 10.95, 3.08], [1.27, 0.11, 3.81], [-0.0, 9.12, 4.19], [1.26, 2.52, 4.23], [1.26, 4.97, 4.6], [0.0, 11.59, 5.16], [1.26, 7.33, 5.26], [0.0, 0.87, 5.8], [1.26, 9.83, 6.28], [-0.01, 3.26, 6.22], [-0.01, 5.65, 6.67], [1.27, 12.32, 7.24], [-0.01, 8.05, 7.36], [1.27, 1.57, 7.85], [1.25, 4.0, 8.23], [-0.01, 10.5, 8.37], [1.25, 6.39, 8.68], [1.25, 8.66, 9.46], [0.01, 2.5, 9.83], [0.01, 4.92, 10.22], [1.26, 10.86, 10.57], [1.25, 6.82, 11.13], [1.27, 1.21, 11.54], [-0.02, 8.86, 11.62], [-0.0, 12.21, 12.23], [0.01, 5.42, 12.75], [1.25, 10.2, 13.18], [0.02, 2.63, 13.43], [1.25, 7.53, 13.54], [1.25, 0.48, 13.88], [1.25, 4.56, 14.66], [-0.02, 11.61, 14.74], [-0.01, 9.08, 15.09], [-0.02, 6.54, 15.59], [1.25, 2.25, 15.57], [1.25, 13.06, 16.27], [-0.02, 4.03, 16.74], [1.25, 10.65, 16.69], [1.25, 8.23, 17.1], [-0.01, 1.55, 17.64], [1.26, 5.86, 17.75], [-0.01, 12.27, 18.28], [1.25, 3.28, 18.78], [-0.01, 9.9, 18.71], [-0.0, 7.51, 19.16], [1.25, 0.78, 19.73], [-0.0, 5.08, 19.81], [1.26, 11.56, 20.36], [1.26, 9.13, 20.72], [-0.0, 2.57, 20.82], [1.27, 6.71, 21.15], [1.26, 4.41, 21.88], [-0.0, 0.12, 21.97], [-0.0, 10.66, 22.33], [0.0, 8.17, 22.68], [1.26, 2.16, 22.95], [3.79, 8.71, 2.04], [2.53, 1.58, 2.29], [2.53, 4.08, 2.63], [2.52, 6.67, 3.02], [3.79, 10.95, 3.07], [3.8, 0.11, 3.81], [2.53, 9.13, 4.19], [3.79, 2.52, 4.23], [3.79, 4.97, 4.6], [2.53, 11.58, 5.15], [3.78, 7.33, 5.27], [2.53, 0.87, 5.8], [3.79, 9.84, 6.29], [2.53, 3.27, 6.22], [2.52, 5.65, 6.67], [3.79, 12.31, 7.24], [2.51, 8.06, 7.36], [3.8, 1.54, 7.85], [3.77, 3.98, 8.24], [2.52, 10.53, 8.39], [3.76, 6.39, 8.68], [3.78, 8.67, 9.46], [2.57, 12.95, 9.52], [2.52, 2.42, 9.81], [2.46, 4.88, 10.22], [3.78, 10.89, 10.56], [3.76, 6.8, 11.12], [3.78, 1.1, 11.48], [2.52, 8.86, 11.62], [3.78, 3.56, 11.68], [2.5, 12.22, 12.2], [2.49, 5.41, 12.74], [3.78, 10.22, 13.17], [2.48, 2.64, 13.44], [3.77, 7.53, 13.54], [3.77, 0.47, 13.86], [3.77, 4.54, 14.64], [2.51, 11.61, 14.72], [2.52, 9.08, 15.09], [2.52, 6.54, 15.59], [3.77, 2.24, 15.58], [3.77, 13.06, 16.27], [2.52, 4.03, 16.75], [3.78, 10.65, 16.68], [3.78, 8.23, 17.1], [2.51, 1.55, 17.65], [3.79, 5.86, 17.75], [2.52, 12.27, 18.28], [3.79, 3.28, 18.78], [2.52, 9.9, 18.71], [2.53, 7.51, 19.16], [3.78, 0.78, 19.72], [2.53, 5.08, 19.81], [3.79, 11.57, 20.36], [3.79, 9.13, 20.73], [2.52, 2.57, 20.82], [3.8, 6.72, 21.15], [3.79, 4.41, 21.88], [2.52, 0.12, 21.97], [2.53, 10.67, 22.33], [2.53, 8.17, 22.68], [3.79, 2.16, 22.95], [6.32, 8.71, 2.04], [5.06, 1.58, 2.28], [5.06, 4.08, 2.63], [5.05, 6.68, 3.02], [6.32, 10.96, 3.08], [6.33, 0.11, 3.81], [5.05, 9.13, 4.19], [6.32, 2.52, 4.23], [6.31, 4.97, 4.6], [5.05, 11.58, 5.15], [6.31, 7.33, 5.26], [5.06, 0.86, 5.8], [6.31, 9.83, 6.27], [5.04, 3.26, 6.23], [5.04, 5.65, 6.68], [6.31, 12.31, 7.24], [5.04, 8.06, 7.37], [6.31, 1.56, 7.85], [6.32, 4.0, 8.24], [5.05, 10.53, 8.39], [6.31, 6.4, 8.68], [6.31, 8.66, 9.46], [5.03, 12.94, 9.51], [5.06, 2.42, 9.8], [5.03, 4.92, 10.15], [6.3, 10.86, 10.57], [6.3, 6.81, 11.12], [6.32, 1.13, 11.52], [5.03, 8.85, 11.62], [6.3, 3.59, 11.69], [5.05, 12.2, 12.21], [5.04, 5.46, 12.77], [6.31, 10.2, 13.19], [5.04, 2.58, 13.48], [6.31, 7.54, 13.54], [6.32, 0.47, 13.88], [6.31, 4.53, 14.62], [5.04, 11.62, 14.72], [5.04, 9.08, 15.09], [5.05, 6.53, 15.58], [6.31, 2.24, 15.58], [6.3, 13.06, 16.28], [5.04, 4.03, 16.73], [6.3, 10.65, 16.69], [6.31, 8.23, 17.1], [5.04, 1.55, 17.64], [6.31, 5.85, 17.75], [5.04, 12.27, 18.28], [6.31, 3.28, 18.78], [5.05, 9.9, 18.71], [5.05, 7.51, 19.16], [6.31, 0.78, 19.73], [5.06, 5.08, 19.81], [6.32, 11.56, 20.36], [6.32, 9.13, 20.72], [5.05, 2.57, 20.82], [6.32, 6.71, 21.15], [6.32, 4.41, 21.88], [5.05, 0.12, 21.97], [5.06, 10.66, 22.33], [5.06, 8.17, 22.68], [6.32, 2.16, 22.95], [0.01, 12.99, 9.54]], "top_of_the_easiest_route_A": [[0.0, 7.56, 0.28], [1.26, 2.94, 0.72], [0.0, 10.71, 0.96], [1.26, 5.5, 1.0], [1.26, 12.79, 1.4], [1.26, 6.22, 23.57], [1.26, 12.07, 23.96], [0.0, 4.14, 24.01], [1.26, 9.51, 24.25], [0.0, 0.99, 24.68], [2.53, 7.56, 0.28], [3.79, 2.94, 0.72], [2.53, 10.71, 0.96], [3.79, 5.5, 1.0], [3.79, 12.79, 1.4], [3.79, 6.22, 23.57], [3.79, 12.07, 23.96], [2.53, 4.14, 24.01], [3.79, 9.51, 24.25], [2.53, 0.99, 24.68], [5.06, 7.56, 0.28], [6.32, 2.94, 0.72], [5.06, 10.71, 0.96], [6.32, 5.5, 1.0], [6.32, 12.79, 1.4], [6.32, 6.22, 23.57], [6.32, 12.07, 23.96], [5.06, 4.14, 24.01], [6.32, 9.51, 24.25], [5.06, 0.99, 24.68], [1.26, 8.7, 2.04], [0.0, 1.58, 2.28], [-0.0, 4.09, 2.64], [-0.01, 6.67, 3.03], [1.26, 10.94, 3.07], [1.26, 0.09, 3.79], [-0.01, 9.12, 4.19], [1.26, 2.52, 4.22], [1.26, 4.97, 4.61], [-0.01, 11.56, 5.11], [1.25, 7.33, 5.29], [-0.02, 0.86, 5.75], [1.25, 9.83, 6.28], [-0.02, 3.27, 6.2], [-0.02, 5.65, 6.68], [1.25, 12.32, 7.12], [-0.02, 8.06, 7.39], [1.25, 1.58, 7.72], [1.25, 3.99, 8.21], [0.02, 10.58, 8.42], [1.25, 6.37, 8.69], [1.24, 8.61, 9.48], [0.03, 2.35, 9.75], [-0.06, 4.89, 10.17], [1.25, 10.64, 10.72], [1.25, 6.75, 11.14], [1.24, 1.27, 11.76], [-0.04, 8.77, 11.7], [1.24, 3.61, 11.69], [0.04, 12.18, 12.27], [-0.05, 5.39, 12.76], [1.24, 10.14, 13.24], [-0.0, 2.76, 13.61], [1.25, 7.47, 13.59], [1.25, 0.53, 14.0], [1.25, 4.68, 14.74], [-0.03, 11.65, 14.73], [-0.03, 9.09, 15.12], [-0.02, 6.62, 15.66], [1.25, 2.3, 15.68], [1.24, 13.08, 16.32], [-0.02, 4.06, 16.81], [1.25, 10.68, 16.69], [1.25, 8.28, 17.14], [-0.03, 1.55, 17.68], [1.26, 5.9, 17.79], [-0.03, 12.29, 18.28], [1.26, 3.28, 18.82], [-0.01, 9.93, 18.72], [-0.0, 7.54, 19.19], [1.25, 0.78, 19.75], [0.0, 5.09, 19.81], [1.26, 11.57, 20.36], [1.26, 9.14, 20.74], [-0.0, 2.56, 20.85], [1.27, 6.72, 21.16], [1.26, 4.42, 21.88], [-0.01, 0.12, 21.98], [-0.0, 10.67, 22.33], [0.0, 8.17, 22.68], [1.26, 2.16, 22.96], [3.79, 8.7, 2.04], [2.53, 1.58, 2.28], [2.53, 4.09, 2.64], [2.52, 6.67, 3.03], [3.8, 10.94, 3.07], [3.8, 0.1, 3.8], [2.52, 9.12, 4.19], [3.79, 2.52, 4.22], [3.79, 4.97, 4.61], [2.53, 11.56, 5.11], [3.78, 7.32, 5.28], [2.53, 0.86, 5.75], [3.77, 9.82, 6.29], [2.52, 3.27, 6.2], [2.52, 5.65, 6.69], [3.76, 12.28, 7.19], [2.51, 8.06, 7.39], [3.76, 1.52, 7.82], [3.78, 3.97, 8.22], [2.47, 10.57, 8.41], [3.79, 6.41, 8.71], [3.76, 8.72, 9.49], [2.46, 2.36, 9.75], [2.54, 4.89, 10.17], [3.73, 11.06, 10.49], [3.81, 6.8, 11.13], [3.68, 0.74, 11.08], [2.52, 8.77, 11.7], [3.76, 3.31, 11.64], [2.46, 12.17, 12.27], [2.54, 5.39, 12.76], [3.77, 10.19, 13.21], [2.49, 2.76, 13.61], [3.79, 7.48, 13.57], [3.78, 0.59, 13.74], [3.78, 4.67, 14.75], [2.51, 11.64, 14.73], [2.52, 9.09, 15.11], [2.52, 6.62, 15.66], [3.77, 2.28, 15.63], [3.76, 13.11, 16.23], [2.52, 4.06, 16.81], [3.78, 10.7, 16.68], [3.78, 8.3, 17.15], [2.52, 1.55, 17.68], [3.79, 5.9, 17.78], [2.52, 12.29, 18.28], [3.79, 3.28, 18.82], [2.52, 9.93, 18.72], [2.53, 7.54, 19.19], [3.78, 0.78, 19.75], [2.53, 5.09, 19.81], [3.79, 11.58, 20.36], [3.79, 9.15, 20.74], [2.52, 2.56, 20.85], [3.8, 6.72, 21.16], [3.79, 4.42, 21.88], [2.52, 0.12, 21.98], [2.53, 10.67, 22.33], [2.53, 8.17, 22.68], [3.79, 2.16, 22.96], [6.32, 8.7, 2.04], [5.06, 1.58, 2.28], [5.06, 4.08, 2.63], [5.05, 6.67, 3.02], [6.31, 10.94, 3.07], [6.31, 0.1, 3.79], [5.05, 9.12, 4.19], [6.31, 2.52, 4.22], [6.31, 4.97, 4.61], [5.05, 11.56, 5.14], [6.31, 7.32, 5.28], [5.05, 0.84, 5.79], [6.32, 9.82, 6.29], [5.04, 3.25, 6.22], [5.04, 5.64, 6.69], [6.33, 12.28, 7.19], [5.04, 8.07, 7.39], [6.32, 1.51, 7.82], [6.3, 3.97, 8.22], [5.04, 10.52, 8.37], [6.29, 6.4, 8.71], [6.32, 8.72, 9.49], [5.04, 12.9, 9.26], [5.04, 2.34, 9.74], [5.04, 4.84, 10.2], [6.35, 11.04, 10.5], [6.27, 6.8, 11.13], [6.4, 0.74, 11.09], [5.04, 8.92, 11.6], [6.31, 3.31, 11.64], [5.04, 12.16, 12.25], [5.04, 5.3, 12.73], [6.3, 10.19, 13.2], [5.04, 2.78, 13.61], [6.29, 7.48, 13.57], [6.31, 0.59, 13.74], [6.3, 4.67, 14.75], [5.04, 11.68, 14.69], [5.04, 9.11, 15.1], [5.04, 6.63, 15.67], [6.3, 2.28, 15.63], [6.3, 13.11, 16.23], [5.04, 4.05, 16.81], [6.3, 10.7, 16.68], [6.31, 8.3, 17.15], [5.04, 1.56, 17.67], [6.31, 5.9, 17.78], [5.04, 12.31, 18.26], [6.31, 3.28, 18.82], [5.05, 9.94, 18.73], [5.06, 7.55, 19.19], [6.3, 0.78, 19.75], [5.06, 5.1, 19.81], [6.31, 11.58, 20.36], [6.32, 9.15, 20.74], [5.05, 2.56, 20.85], [6.33, 6.72, 21.16], [6.32, 4.42, 21.88], [5.05, 0.12, 21.98], [5.05, 10.67, 22.33], [5.06, 8.17, 22.68], [6.32, 2.16, 22.96], [1.29, 12.94, 9.68]]}, "notes_on_the_results": {"doubts": ["For Ta as an interstitial, or on a site beside an interstitial Cu atom, at the boundary: its highest hop along [1-10] moves 5 atoms at once, by 7.1 Å in all, in a cell only 7.6 Å wide, so its barrier may depend on that width.", "For Ta as an interstitial, or on a site beside an interstitial Cu atom, at the boundary: its highest hop along [55-2] moves 6 atoms at once, by 10.4 Å in all, in a cell only 7.6 Å wide, so its barrier may depend on that width."]}, "run_times": ["search for forms and paths on the learned potential PET-MAD, 19 runs (107 to 217 atoms): 2 to 4,444 s each on 8 vCPUs (AMD EPYC, AMD EPYC 9755).", "search for forms and paths on the learned potential PET-MAD, 2 runs (215 to 217 atoms): 4,583 to 21,755 s each on 16 vCPUs (AMD EPYC 9755).", "force constants on the learned potential PET-MAD, from which DFT's optimiser starts, 37 runs (215 to 217 atoms): 99 to 432 s each on 8 vCPUs (AMD EPYC 9755).", "r²SCAN relaxations of forms, paths and saddles in the DFT code, 42 runs (215 to 217 atoms): 17 to 195 s each on one H100.", "r²SCAN single point, with a search for lower electronic states, in the DFT code, 22 runs (215 to 217 atoms): 40 to 53 s each on one H100.", "PBEsol stresses of the perfect crystal, for its lattice, in the DFT code (1 atoms): 4 s on 16 vCPUs (AMD EPYC).", "PBEsol single point, with a search for lower electronic states, in the DFT code, 11 runs (215 to 217 atoms): 29 to 35 s each on one H100.", "RPBE stresses of the perfect crystal, for its lattice, in the DFT code (1 atoms): 5 s on 16 vCPUs (AMD EPYC).", "RPBE single point, with a search for lower electronic states, in the DFT code, 11 runs (215 to 217 atoms): 31 to 50 s each on one H100.", "r²SCAN single point, with a search for lower electronic states, in the DFT code, 7 runs (107 to 216 atoms): 23 to 52 s each on one H200.", "PBEsol single point, with a search for lower electronic states, in the DFT code, 5 runs (107 to 216 atoms): 18 to 29 s each on one H200.", "RPBE single point, with a search for lower electronic states, in the DFT code, 5 runs (107 to 216 atoms): 18 to 30 s each on one H200.", "r²SCAN relaxations of forms, paths and saddles in the DFT code, 8 runs (107 to 108 atoms): 240 to 584 s each on 8 vCPUs (AMD EPYC, Intel Xeon).", "r²SCAN single point, with a search for lower electronic states, in the DFT code (108 atoms): 371 s on 16 vCPUs (AMD EPYC).", "PBEsol single point, with a search for lower electronic states, in the DFT code (108 atoms): 311 s on 8 vCPUs (AMD EPYC).", "RPBE single point, with a search for lower electronic states, in the DFT code (108 atoms): 339 s on 8 vCPUs (AMD EPYC)."]}